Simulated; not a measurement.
{"formula": "Ga2Se2S", "space_group": "Cc", "property": "piezoelectric response", "method": {"name": "r²SCAN, from the Berry phases and stresses of strained cells, the Born charges and the vibrations at Γ, at 0 K", "program": "dft", "known_error": "In our tests of r²SCAN on three crystals like wurtzite, d₃₃ was 2 to 20% from the measured one, and a soft crystal's coefficients, or those whose electrons' and atoms' parts largely cancel, can be much further off."}, "notes": ["The coefficients are the independent ones of one domain, in Voigt's notation, with x along a and y in the plane of a and b. e is for a held strain, and d for a free crystal. Both change sign in the inverted crystal.", "The remaining notes are on the crystal's structure and ground state.", "The gap in r²SCAN is typically 20 to 30% too narrow, by our tests."], "values": {"largest_longitudinal_e_C_per_m2": 0.27, "largest_longitudinal_d_pC_per_N": 4.9, "largest_shear_d_pC_per_N": 9.0, "size_of_hydrostatic_d_pC_per_N": 4.7, "largest_longitudinal_g_mV_m_per_N": 46.3, "largest_thickness_coupling_k2_percent": 0.7, "largest_shear_thickness_coupling_k2_percent": 2.0, "largest_clamped_film_e31f_C_per_m2": 0.27, "largest_harvesting_figure_GPa": 0.72, "e_C_per_m2": {"e11": 0.17, "e12": 0.12, "e13": -0.14, "e15": 0.07, "e24": 0.11, "e26": 0.0, "e31": -0.09, "e32": -0.17, "e33": 0.22, "e35": -0.08}, "d_pC_per_N": {"d11": 3.3, "d12": 3.0, "d13": -2.7, "d15": 2.9, "d24": 4.6, "d26": 0.1, "d31": -1.7, "d32": -5.1, "d33": 3.7, "d35": -3.2}, "elastic_constants_GPa": {"C11": 55.5, "C12": 15.1, "C13": 19.4, "C22": 47.6, "C23": 25.9, "C33": 101, "C44": 25.0, "C55": 24.0, "C66": 18.4, "C15": -2.1, "C25": -1.1, "C35": -2.5, "C46": -0.8}}, "structure": {"cell": {"a": 11.568, "b": 6.802, "c": 7.22, "beta": 120.88}, "sites": [["Ga", "4a", 0, 0.061, 0], ["Ga", "4a", 0.1659, 0.4024, 0.4962], ["Se", "4a", 0.0278, 0.4108, 0.1043], ["Se", "4a", 0.209, 0.0944, 0.6601], ["S", "4a", 0.3668, 0.4253, 0.1241]], "relaxed_in": "r²SCAN", "starting_structure": "a calculated one from the Open Quantum Materials Database"}, "ground_state": {"method": "r²SCAN", "program": "dft", "energy_above_hull_meV_per_atom": 8, "magnetic_order": "none"}, "notes_on_the_results": {"notes": ["The longitudinal e is largest in size along (x, y, z) = (−0.30, 0.00, 0.95), at +0.27 C/m². Of that, +0.43 comes from the electrons with the atoms held, and −0.16 from the atoms' shifts, to which the vibration at 212 cm⁻¹ (65% Se and 33% Ga, by kinetic energy) gives −0.29.", "A plate's most nearly longitudinal thickness vibration has a coupling k² of up to 0.7%, with the plate's normal along (x, y, z) = (−0.38, 0.00, 0.92). Along it, the static permittivity with the cell held is 11.6, and the stiffness against stretching is 95 GPa. A shear thickness vibration's k² is up to 2.0%, with the normal along (x, y, z) = (−0.89, 0.00, 0.46). Its motion is along (x, y, z) = (0.63, 0.00, 0.77), with an e of 0.23 C/m² in size and a stiffness at zero field of 26.2 GPa. The static permittivity along that normal is 10.7.", "In a film that its substrate holds in the plane, the transverse coefficient e₃₁,f, which is the charge on its faces for a stretch in the plane, is up to 0.27 C/m² in size, with the film's normal along c, which is (x, y, z) = (−0.51, 0.00, 0.86). With that normal, e₃₁,f is −0.27 C/m² for a stretch along (x, y, z) = (0.00, 1.00, 0.00), against −0.22 for one across that. Of the −0.27, −0.26 comes from the electrons with the atoms held, and −0.01 from the atoms' shifts. The harvesting figure e₃₁,f²/ε is up to 0.72 GPa, with the normal along (x, y, z) = (−0.46, 0.00, 0.89), where the film's relative permittivity is 11.7.", "In size, the largest longitudinal d is 4.9 pC/N, along (x, y, z) = (−0.33, 0.00, 0.94). The largest voltage coefficient g of a plate with electrodes on its faces, which is d over the free crystal's permittivity, both along its normal, is 46.3 mV m/N, along (x, y, z) = (−0.30, 0.00, 0.95). The largest shear coefficient of any cut is 9.0 pC/N in size, with the field along (x, y, z) = (−0.83, 0.00, 0.56), and the shear in a plane that contains the field. The hydrostatic coefficient, which is the polarisation that an equal pressure on all sides gives, is 4.7 pC/N in size."]}, "run_times": {"this_property": ["r²SCAN DFPT Γ-point phonons, permittivity and Born charges with their ground state (10 atoms, 4×4×4 k-mesh, further k-points of its own for the field's response): 61 s on 16 vCPUs (AMD EPYC).", "r²SCAN single point with Berry-phase polarisation, 9 runs (10 atoms, 5×5×5 k-mesh): 42 to 71 s each on 4 vCPUs (Intel Xeon), summing to 8.1 min.", "Together these used 49 vCPU-minutes."]}}